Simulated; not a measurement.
{"material": "amorphous Ge₃₈Te₃₄Se₂₈", "family": "selector and phase-change alloys", "design": {"base": "Ge", "second": "Se", "second_percent": 28, "third": "Te", "third_percent": 34, "fourth": null, "fourth_percent": 0}, "nominal_atomic_percent": {"Ge": 38.0, "Se": 28.0, "Te": 34.0}, "method": "One cell of this glass, which learned potentials quenched from the melt and DFT then relaxed. One cell's values scatter about the glass's. The melts were cooled under a load, which was chosen to bring six trial glasses near their measured densities. So fast a quench leaves more disorder than a real glass has, and the composition may really crystallise or unmix. VASP then calculated the cells in r²SCAN+rVV10 at one k-point, without spin. A cell counts as relaxed if no force is over 0.15 eV/Å. A learned potential proposes how the ions follow a strain or a field, and directions in which it slides are pinned. That can leave one cell's modulus a fifth too high. The moduli are Voigt's averages, an upper bound. Neighbours are counted within 0.4 Å of the sum of their covalent radii but not across four-membered rings, and their means are over the atoms. The mean bond length averages each kind of bond's median. The formation energy is from the elements' crystals and molecules, whose runs had their own cutoff and k-meshes, with no correction. The electrons' responses are plain r²SCAN's. The spectrum is of independent electrons on a finer mesh, with the empty bands raised by HSE06's shift. Tauc's line is fitted where α is 100,000 to 400,000 per cm. The index is at 1550 nm, from that spectrum alone. The index leaves out the defects' absorption, below the Tauc gap or under 0.25 eV in r²SCAN. A nearly gapless cell's index can be a fifth from the others'.", "check_against_measurements": {"summary": "Against measurements on chalcogenide films and glasses, this method's mean error, and its root-mean-square error in a change, were: density 3% low and 4% (32 cases, and 1 with no value); Young's modulus 14% low and 20% (32 cases); index 7% high and 11% (18 cases); dielectric constant κ 4% high and 24% (8 cases, and 2 with no value); Tauc gap 22% low and 29% (27 cases). Over amorphous materials of all sorts, they were 1% high and 2% for 50 bond lengths, and 1% high and 13% for 53 coordination numbers. Between like materials the Tauc gap did no better than predicting no change. There were too few cases to judge dielectric constant κ. No formation energy or thermal conductivity was compared.", "properties": {"density": {"bar": "met", "least_change_taken_as_resolved": "10%"}, "Young's modulus": {"bar": "missed, with an error in a change of 20%, against a bar of 13% and 44% for predicting no change", "least_change_taken_as_resolved": "22%"}, "refractive index": {"bar": "missed, with an error in a change of 11%, against a bar of 3.5% and 22% for predicting no change", "least_change_taken_as_resolved": "13%"}, "mean bond length": {"bar": "missed, with an error in a change of 2.7% among films, against a bar of 2% and 22% for predicting no change", "least_change_taken_as_resolved": "4%"}, "mean coordination number": {"bar": "missed, with an error in a change of 13% (15% among films), against a bar of 10% and 69% for predicting no change", "least_change_taken_as_resolved": "17%"}}, "failed": {"Tauc gap, between like materials": "an error in a change of 29%, against a bar of 9% and 24% for predicting no change"}}, "atoms_in_the_cell": {"Ge": 38, "Se": 28, "Te": 34}, "density_g_per_cm3": 5.034, "youngs_modulus_gpa": 24.58, "mean_coordination": 2.72, "mean_bond_length_angstrom": 2.531, "formation_energy_ev_per_atom": -0.064, "bulk_modulus_gpa": 17.381, "shear_modulus_gpa": 9.721, "failures": [], "structure_from_the_learned_potential": {"cubic_cell_side_angstrom": 14.484, "positions_angstrom": {"Ge": [[6.189, 2.882, 9.997], [2.581, 11.318, 9.522], [11.049, 4.054, 9.471], [2.42, 4.1, 7.188], [5.088, 13.796, 0.749], [12.573, 9.249, 9.968], [9.991, 7.832, 12.365], [13.865, 8.156, 5.861], [5.814, 1.814, 12.825], [2.111, 7.884, 1.708], [10.47, 1.282, 13.513], [1.522, 1.161, 4.812], [1.115, 10.376, 7.782], [9.425, 4.082, 2.292], [3.619, 1.214, 1.638], [2.582, 2.764, 12.584], [12.662, 13.089, 9.29], [4.933, 5.091, 9.623], [1.361, 9.13, 4.593], [1.069, 4.323, 9.334], [5.316, 11.516, 11.627], [14.448, 11.477, 12.454], [14.235, 1.461, 0.53], [5.997, 11.451, 8.1], [13.496, 2.672, 11.947], [9.21, 7.868, 8.614], [10.119, 6.1, 5.669], [13.697, 8.472, 13.934], [12.372, 10.282, 0.519], [8.711, 8.845, 1.546], [11.028, 0.67, 2.816], [5.21, 9.726, 0.248], [7.703, 8.663, 6.768], [9.707, 0.562, 9.495], [7.439, 1.247, 2.876], [10.191, 8.787, 3.539], [13.27, 4.042, 6.516], [1.695, 5.044, 4.97]], "Se": [[12.465, 7.365, 12.243], [3.801, 9.702, 10.653], [7.263, 11.413, 10.021], [6.687, 9.841, 12.914], [1.041, 9.373, 12.692], [4.506, 1.368, 10.84], [11.444, 3.821, 11.875], [13.942, 5.874, 4.791], [10.037, 9.46, 10.192], [1.726, 10.096, 2.411], [10.838, 3.934, 6.208], [11.111, 7.646, 7.215], [4.455, 5.307, 7.296], [4.026, 12.792, 8.285], [0.518, 2.129, 10.123], [0.016, 6.908, 1.115], [11.066, 6.573, 3.556], [8.103, 2.417, 0.962], [9.488, 14.292, 11.729], [5.469, 9.346, 7.078], [2.22, 10.992, 5.773], [13.736, 12.212, 0.136], [11.651, 1.786, 8.862], [6.636, 14.166, 13.462], [10.334, 13.031, 8.382], [12.984, 0.568, 12.94], [7.541, 3.19, 11.924], [12.308, 11.353, 11.36]], "Te": [[8.613, 5.645, 9.859], [1.467, 13.086, 11.081], [4.587, 3.436, 14.458], [7.01, 13.124, 2.546], [12.759, 13.553, 3.904], [6.205, 7.06, 10.649], [9.895, 10.214, 14.004], [3.872, 7.493, 14.363], [0.276, 3.918, 13.835], [7.577, 1.584, 8.212], [3.592, 11.746, 0.097], [5.296, 2.2, 4.045], [1.263, 7.804, 7.782], [1.564, 3.205, 3.153], [2.101, 0.351, 13.998], [11.937, 2.956, 2.091], [13.674, 0.695, 5.882], [5.177, 13.098, 4.711], [9.877, 5.394, 14.399], [7.537, 6.436, 5.444], [3.174, 7.099, 4.118], [9.259, 1.152, 4.674], [7.456, 12.85, 6.454], [2.702, 5.487, 10.996], [6.459, 9.718, 2.539], [2.296, 13.724, 3.268], [12.359, 10.154, 3.074], [7.613, 6.699, 0.659], [10.164, 13.646, 0.911], [13.275, 5.57, 8.873], [2.951, 1.582, 6.973], [13.074, 11.03, 7.532], [9.035, 10.453, 5.337], [5.525, 4.66, 3.029]]}}, "structure_relaxed_by_dft": {"cubic_cell_side_angstrom": 14.535, "positions_angstrom": {"Ge": [[6.298, 2.991, 10.074], [2.602, 11.337, 9.555], [11.077, 4.006, 9.478], [2.439, 4.059, 7.19], [5.142, 13.776, 0.759], [12.677, 9.226, 10.116], [10.014, 7.857, 12.461], [13.819, 8.22, 5.901], [5.828, 1.796, 12.907], [2.135, 7.919, 1.698], [10.432, 1.34, 13.547], [1.422, 1.144, 4.797], [1.113, 10.443, 7.808], [9.581, 4.078, 2.294], [3.612, 1.071, 1.641], [2.512, 2.66, 12.581], [12.581, 13.118, 9.382], [4.983, 5.137, 9.668], [1.273, 9.193, 4.593], [1.094, 4.296, 9.337], [5.333, 11.579, 11.626], [14.494, 11.512, 12.494], [14.254, 1.385, 0.528], [6.014, 11.497, 8.1], [13.517, 2.645, 11.967], [9.196, 7.956, 8.678], [10.195, 6.122, 5.749], [13.762, 8.522, 13.973], [12.445, 10.34, 0.498], [8.738, 8.915, 1.547], [11.084, 0.62, 2.826], [5.26, 9.781, 0.266], [7.682, 8.687, 6.8], [9.755, 0.582, 9.518], [7.471, 1.274, 2.784], [10.236, 8.84, 3.526], [13.334, 4.076, 6.545], [1.682, 5.068, 4.998]], "Se": [[12.5, 7.366, 12.309], [3.793, 9.703, 10.678], [7.287, 11.348, 10.01], [6.705, 9.9, 12.948], [1.05, 9.403, 12.694], [4.635, 1.401, 10.835], [11.512, 3.86, 11.916], [13.971, 5.906, 4.833], [10.122, 9.502, 10.259], [1.853, 10.139, 2.425], [10.904, 3.937, 6.235], [11.136, 7.643, 7.323], [4.507, 5.231, 7.325], [4.055, 12.844, 8.37], [0.511, 2.104, 10.143], [0.018, 6.954, 1.114], [11.106, 6.615, 3.619], [8.152, 2.501, 0.912], [9.527, 14.351, 11.74], [5.447, 9.423, 7.012], [2.201, 11.056, 5.776], [13.871, 12.248, 0.152], [11.774, 1.72, 8.946], [6.698, 14.216, 13.535], [10.295, 13.076, 8.384], [12.995, 0.541, 12.972], [7.537, 3.253, 12.097], [12.326, 11.34, 11.492]], "Te": [[8.63, 5.784, 10.006], [1.398, 13.132, 11.057], [4.466, 3.419, 14.478], [7.125, 13.171, 2.514], [12.657, 13.503, 4.105], [6.228, 7.17, 10.676], [9.959, 10.268, 14.052], [3.927, 7.517, 14.43], [0.284, 3.847, 13.876], [7.804, 1.918, 8.242], [3.605, 11.775, 0.025], [5.238, 2.183, 3.914], [1.196, 7.858, 7.801], [1.572, 3.218, 3.163], [2.143, 0.306, 14.0], [12.068, 2.882, 2.025], [13.629, 0.764, 5.912], [5.324, 13.203, 4.735], [10.049, 5.545, 0.007], [7.596, 6.374, 5.595], [3.105, 7.173, 4.161], [9.265, 1.235, 4.628], [7.487, 12.98, 6.545], [2.731, 5.468, 10.997], [6.487, 9.809, 2.583], [2.262, 13.764, 3.256], [12.401, 10.219, 3.065], [7.688, 6.735, 0.713], [10.205, 13.707, 0.864], [13.321, 5.53, 8.924], [2.918, 1.525, 6.941], [13.112, 11.074, 7.609], [9.081, 10.427, 5.349], [5.387, 4.617, 2.816]]}}, "run_times": ["melt and quench on a learned NEP in LAMMPS, and an anneal on PET-MAD-S 1.6, 6 runs (100 atoms): 740 to 1,062 s each on 4 vCPUs (AMD EPYC, Intel Xeon).", "r²SCAN+rVV10 relaxation in VASP, 6 runs (100 atoms): 411 to 1,327 s each on 16 vCPUs (AMD EPYC, Intel Xeon).", "r²SCAN response to a field in VASP, 3 runs (100 atoms): 1,744 to 2,375 s each on 16 vCPUs (AMD EPYC).", "r²SCAN+rVV10 force constants in VASP, 3 runs (100 atoms): 442 to 1,626 s each on 16 vCPUs (AMD EPYC, Intel Xeon).", "r²SCAN+rVV10 elastic constants in VASP, 6 runs (100 atoms): 751 to 1,613 s each on 16 vCPUs (AMD EPYC).", "HSE06 levels in VASP, 4 runs (100 atoms): 226 to 365 s each on 16 vCPUs (AMD EPYC).", "r²SCAN optical spectrum in VASP, 4 runs (100 atoms): 429 to 1,012 s each on 16 vCPUs (AMD EPYC, Intel Xeon).", "r²SCAN response to a field in VASP, with no result: 96 s on 16 vCPUs (AMD EPYC)."]}